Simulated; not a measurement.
{"formula": "TlHCO2", "space_group": "Pnna", "property": "spin–orbit splittings at the band edges", "method": {"name": "r²SCAN with spin–orbit coupling", "program": "dft", "known_error": "In our tests on 11 semiconductors with no atom heavier than tellurium, r²SCAN's split-off energies were typically 5% under the measured ones (in Carrier and Wei, arXiv:cond-mat/0403409), while its gaps are usually too narrow, and its spin splittings have had only one test against measurement (Sakano et al., arXiv:1205.3005)."}, "notes": ["The bands, and so the gap, were made self-consistent with spin–orbit coupling, with no atom moved.", "The crystal has an inversion, which with time reversal keeps every level twofold, so no band's spins are split.", "The remaining notes are on the crystal's structure and ground state.", "The gap in r²SCAN is typically 20 to 30% too narrow, by our tests.", "With spin–orbit coupling a gap in r²SCAN is usually too narrow, so it needn't be nearer the real one than the gap without."], "values": {"r²SCAN_gap_without_the_coupling_eV": 3.71, "r²SCAN_gap_with_the_coupling_eV": 3.45, "valence_top_at": "Γ", "conduction_bottom_at": "Γ", "valence_spin_splitting_meV": 0, "valence_spin_splitting_coefficient_α_eV_Å": 0, "conduction_spin_splitting_meV": 0, "conduction_spin_splitting_coefficient_α_eV_Å": 0}, "structure": {"cell": {"a": 6.759, "b": 7.926, "c": 5.814}, "sites": [["Tl", "4c", 0.25, 0, 0.2364], ["H", "4d", 0.6659, 0.25, 0.25], ["C", "4d", 0.8296, 0.25, 0.25], ["O", "8e", 0.0842, 0.6702, 0.592]], "relaxed_in": "r²SCAN", "starting_structure": "a calculated one from the Materials Project"}, "ground_state": {"method": "r²SCAN", "program": "dft", "energy_above_hull_meV_per_atom": 106, "magnetic_order": "none"}, "notes_on_the_results": {"notes": ["Without the coupling, neither edge is a threefold level that lies clear of the other bands, so no split-off energy is given.", "The remaining notes are on the crystal's structure and ground state.", "The crystal's relaxation began in space group Pna2_1 with 20 atoms in the primitive cell, and ended within 0.03 Å of the higher symmetry of space group Pnna."]}, "run_times": {"this_property": ["r²SCAN+SOC single point with band energies (20 atoms, 36 k-points, with a search for the band edges over many further k-points): 22 s on 16 vCPUs (AMD EPYC)."]}}